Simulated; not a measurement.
{"formula": "Sc2Rh4InAl", "space_group": "P4/mmm", "property": "surface energy and work function", "of": {"face": "(0 0 1)", "terminations": ["ScIn, with 2 Rh at 1.65 Å beneath it as cut", "2 Rh, with ScAl at 1.51 Å beneath it as cut"]}, "method": {"name": "r²SCAN on a slab", "program": "dft", "known_error": "In our r²SCAN tests, work functions were 0.2 eV too low on average and up to 0.7 (37 faces of 16 crystals), and five elements' mean surface energies within 21% of measurement; compounds' are untested."}, "notes": ["The surface stress is rough: in our test on one face of a metal, it went from 0.8 to 1.9 N/m with the mesh and the thickness.", "The cut breaks 20.3 Rh–In (2.77 Å), 20.3 Sc–Rh (2.77 Å), 5.1 Sc–Al (3.16 Å) and 5.1 Sc–In (3.16 Å) bonds per nm², for the two new faces together.", "The slab's two sides differ, so its energy and stress are their means, and any pair of numbers is in the order of the terminations.", "The slab is bare and stoichiometric. A learned potential (PET-OMat) chose its cut and starting positions, from which r²SCAN relaxed it, with its middle held. A reconstruction may have been missed, and no other thickness was tried."], "structure": {"cell": {"a": 4.437, "c": 6.322}, "sites": [["Sc", "1a", 0, 0, 0], ["Sc", "1d", 0.5, 0.5, 0.5], ["Rh", "4i", 0, 0.5, 0.2389], ["In", "1b", 0, 0, 0.5], ["Al", "1c", 0.5, 0.5, 0]], "relaxed_in": "r²SCAN", "starting_structure": "a calculated one from the Open Quantum Materials Database", "slab": {"atoms": 16, "thickness_A": 12.6, "surface_cell": {"a": 4.44, "b": 4.44, "gamma": 90.0}}}, "values": {"mean_surface_energy_J_per_m2": 2.12, "work_function_eV": [3.92, 3.99], "mean_tensile_surface_stress_averaged_over_directions_N_per_m": 2.8, "outer_atoms_move_out_from_slab_middle_A": [{"Sc": -0.05, "In": 0.14}, {"Rh": -0.17}]}, "ground_state": {"method": "r²SCAN", "program": "dft", "energy_above_hull_meV_per_atom": 7, "magnetic_order": "none"}, "notes_on_the_results": {"notes": ["Another cut of this face gives 2.15 J/m²."]}, "run_times": {"this_property": ["The learned potential PET-OMat, first guess at the structure, which DFT may not use (8 atoms): 7 s on 4 vCPUs (Intel Xeon).", "The learned potential PET-OMat, screening and relaxations of candidate slabs, 4 runs (at most 112 atoms): from 26 s (1 face) to 2.0 min (13 faces) on 16 vCPUs (AMD EPYC), summing to 3.5 min.", "r²SCAN relaxation in a fixed cell, 5 runs (cell with vacuum): from 18 s (16 atoms, 81 k-points, 4 steps) to 90 s (48 atoms, 25 k-points, 5 steps) on 16 vCPUs (Intel Xeon), summing to 4.2 min.", "r²SCAN single point, 6 runs: from 20 s (16 atoms, 891 k-points) to 59 s (48 atoms, 49 k-points, cell with vacuum) on 16 vCPUs, summing to 3.6 min.", "r²SCAN single point, 4 runs: from 19 s (8 atoms, 1,859 k-points) to 83 s (8 atoms, 1,638 k-points) on 4 vCPUs (Intel Xeon), summing to 3.4 min.", "Together these used 3.3 vCPU-hours.", "These runs were for 5 cuts of its faces together."]}}